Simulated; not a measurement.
{"formula": "C11H11NO3S2", "space_group": "P-1", "property": "orbital make-up of the electronic states", "method": {"name": "r²SCAN+rVV10, with Löwdin's projections of the states", "program": "our DFT code", "known_error": "In our tests on 61 crystals, our DFT code and VASP agreed within 0.05 eV on a centre and 1 point on a share nine times in ten, but another choice of orbitals often changes a share by 10 to 60% of itself, and typically moves a centre by 0.1 eV, or by 0.3 for an early metal's d and 0.7 for a metal's p."}, "notes": ["Our DFT code projects the states on free atoms' orbitals, made orthogonal by Löwdin's method, and our own script averages over energy, so counts and shares are approximate.", "A shell's centre is the mean energy of the middle 80% of its filled states, over all its element's atoms, and its marks are the means around their 10% and 90% points. Its count includes its share of the bonds, so a formally empty shell has one too.", "What a shell has below the lowest energy that is counted, as in the 2s bands of N, O and F, is left out, so its count can be short.", "Energies are from the valence-band top, and states are counted down to −12 eV. A shell may have gaps between its marks, so its centre is a mean and needn't be a level. Weight in a distant band can pull a mark far out, and the centre too.", "The shares of the highest filled and the lowest empty state are means over any states that are degenerate with them. Those within 0.3 eV can differ, since a flatter band nearby can outweigh that state.", "The rest of the states lies in shells that aren't named, such as most elements' outer s, or in no orbital, as between the atoms."], "caution": "The crystal's structure or ground state is in some doubt; see the notes after the results.", "structure": {"cell": {"a": 7.567, "b": 8.481, "c": 9.393, "alpha": 74.31, "beta": 84.95, "gamma": 77.49}, "sites": [["C", "2i", 0.0064, 0.0223, 0.2318], ["C", "2i", -0.0048, 0.5207, 0.1904], ["C", "2i", 0.022, 0.8624, 0.2039], ["C", "2i", 0.1623, 0.9102, 0.6902], ["C", "2i", 0.1462, 0.8183, 0.5905], ["C", "2i", 0.1797, 0.7804, 0.1492], ["C", "2i", 0.3333, 0.9317, 0.7169], ["C", "2i", 0.2981, 0.7481, 0.5191], ["C", "2i", 0.4679, 0.2869, 0.9597], ["C", "2i", 0.4879, 0.8556, 0.6517], ["C", "2i", 0.467, 0.765, 0.5533], ["H", "2i", 0.039, 0.4748, 0.6955], ["H", "2i", 0.0155, 0.3918, 0.1827], ["H", "2i", 0.1106, 0.3997, 0.8831], ["H", "2i", 0.0896, 0.2016, 0.7623], ["H", "2i", 0.0131, 0.8035, 0.5693], ["H", "2i", 0.3467, 1.0039, 0.7932], ["H", "2i", 0.3535, 0.2269, 1.0034], ["H", "2i", 0.2877, 0.6796, 0.4396], ["H", "2i", 0.3785, 0.1325, 0.3248], ["H", "2i", 0.4264, 0.3953, 0.8676], ["H", "2i", 0.5186, 0.3232, 1.0486], ["O", "2i", 0.1278, 0.1055, 0.1996], ["O", "2i", 0.2231, 0.3124, 0.4782], ["O", "2i", 0.3945, 0.3729, 0.6199], ["N", "2i", 0.3729, 0.3121, 0.5194], ["S", "2i", 0.2089, 0.5785, 0.1313], ["S", "2i", 0.3676, 0.873, 0.0998]], "relaxed_in": "r²SCAN+rVV10", "starting_structure": "a measured one from the Crystallography Open Database"}, "values": {"filled_shells": {"C 2p": {"electrons_per_atom": 2.8, "centre_eV": -4.96, "lower_mark_eV": -9.1, "upper_mark_eV": -1.4}, "H 1s": {"electrons_per_atom": 0.7, "centre_eV": -5.66, "lower_mark_eV": -10.0, "upper_mark_eV": -3.1}, "O 2p": {"electrons_per_atom": 4.4, "centre_eV": -3.6, "lower_mark_eV": -8.3, "upper_mark_eV": -0.8}, "N 2p": {"electrons_per_atom": 1.8, "centre_eV": -8.25, "lower_mark_eV": -8.9, "upper_mark_eV": -6.7}, "S 3p": {"electrons_per_atom": 3.8, "centre_eV": -2.83, "lower_mark_eV": -6.7, "upper_mark_eV": -0.3}}, "shares_within_0.3_eV_of_the_valence_band_top_percent": {"C 2p": 45, "S 3p": 37, "O 2p": 15, "H 1s": 2, "the rest": 1}, "shares_within_0.3_eV_of_the_conduction_band_bottom_percent": {"O 2p": 39, "C 2p": 33, "N 2p": 21, "S 3p": 3, "the rest": 3}, "shares_of_the_highest_filled_state_percent": {"C 2p": 44, "S 3p": 38, "O 2p": 14, "H 1s": 2, "the rest": 1}, "shares_of_the_lowest_empty_state_percent": {"O 2p": 37, "C 2p": 37, "N 2p": 20, "S 3p": 3, "H 1s": 1, "the rest": 3}}, "ground_state": {"method": "r²SCAN+rVV10", "program": "our DFT code", "energy_above_hull_meV_per_atom": 328, "magnetic_order": "none"}, "notes_on_the_results": {"notes": ["The remaining notes are on the crystal's structure and ground state.", "The crystal's relaxation moved far from the starting structure.", "Its volume ends 5% smaller than in the measured structure from which it began. The calculation leaves out thermal and zero-point expansion.", "In our tests on crystals of molecules, so narrow a gap in r²SCAN+rVV10 was typically 25 to 40% narrower than HSE06's, which may itself be too narrow."]}, "run_times": {"this_property": ["Our DFT code, r²SCAN+rVV10 single point with density of states (56 atoms, 48 k-points, 336-point k-mesh for the density of states): 1.9 min on 16 vCPUs (AMD EPYC)."]}}